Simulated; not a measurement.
{"material": "monolayer PtS₂ on Td-MoTe₂", "family": "contacts to monolayer semiconductors", "design": {"channel": "PtS2", "contact": "Td-MoTe2", "face": null}, "system": "monolayer PtS₂ on Td-MoTe₂", "channel": "PtS₂", "contact": "Td-MoTe₂", "contact_structure": "Td, of 1T′ sheets", "contact_face": "(001)", "method": "One unstrained sheet on a slab of the contact, relaxed in r²SCAN+rVV10 by our DFT code, with 0.1 eV of Gaussian smearing, from a structure that the learned potential PET-MAD had chosen and relaxed. The free sheet's HSE06 band edges, with spin–orbit shifts from r²SCAN in VASP, are placed by the electrostatic potential at the sheet's innermost atoms. The values are the cells' weighted mean.", "check_against_measurements": {"summary": "Against published spectra of 18 monolayers on clean conductors (such as those of Bruix et al.), hole barriers were 0.20 eV off (root mean square, and 0.64 at worst), and the change from one channel to another 0.13 eV off, while three monolayer transistors' electron barriers (Xing et al. and Liu et al.) were 0.16 to 0.63 eV under the calculated ones. The change from one contact to another is much less sure: in those spectra it was 0.23 eV off, no better than predicting no change (0.20), and in devices, mostly of thicker flakes that were calculated as one sheet, it was 0.34 eV off against 0.42, a gain that rests on one laboratory's series, with only 5 of 14 large calculated changes measured at half their size or more. One more measured contact gave no result, as its relaxation didn't settle. A later comparison, with one spectrum each of MoSSe, WSSe, PtTe₂, phosphorene, arsenene and PbI₂ (such as that of Sakano et al.), was worse: their hole barriers were 0.38 eV off (0.73 for phosphorene), and a change of channel 0.41 eV, against 0.73 for predicting none. Beyond those, only the dichalcogenides of Mo and W, PtSe₂, InSe and GaSe were compared. The other properties, the metallic compounds and most of the other contacts weren't.", "properties": {"electron barrier": {"bar": "missed, with an error of 0.23 eV in a change of contact in spectra, against 0.20 for predicting no change, though it met the bar in devices and, over all the spectra, for a change of channel", "least_change_taken_as_resolved": "0.45 eV"}, "hole barrier": {"bar": "missed, with an error of 0.23 eV in a change of contact in spectra, against 0.20 for predicting no change, though it met the bar in devices and, over all the spectra, for a change of channel", "least_change_taken_as_resolved": "0.45 eV"}}, "failed": {"a barrier's change between two contacts, against spectra": "an error in a change of 0.23 eV, against a bar of 0.40 and 0.20 for predicting no change, though it beat that against devices"}}, "limits": "This is an ideal, clean and static contact to an undoped sheet, unlike a metal that is evaporated straight onto one. The free sheet's edges are moved rigidly, which leaves out the contact's screening of the gap and the mixing of their states. Barriers read from transistors can be far lower. Only pure Fe, Co and Ni have spin, and no charge density wave is looked for, though a contact's free top layer can relax into one. The sheet can shift one thin slab's work function by up to about 0.3 eV.", "definitions": "The electron barrier is the sheet's conduction edge less the Fermi level, and the hole barrier the Fermi level less its valence edge. The spacing is between the two facing planes of atoms. The work of separation parts the two without letting either relax.", "free_sheet": {"structure": "1T", "lattice_A": [3.523, 3.523], "ionisation_energy_eV": 6.964, "electron_affinity_eV": 4.313}, "values": {"electron_barrier_eV": 0.704, "hole_barrier_eV": 1.946, "work_function_of_slab_underside_eV": 4.792, "vacuum_level_change_on_adding_sheet_eV": 0.225, "rigid_work_of_separation_J_per_m2": 0.311, "spacing_between_outer_planes_A": 3.109}, "cells": [{"contact_thickness": "2 layers", "contact_strains": [0.0089, -0.0347], "area_A2": 21.5, "weight": 1, "values": {"electron_barrier_eV": 0.704, "hole_barrier_eV": 1.946, "work_function_of_slab_underside_eV": 4.792, "vacuum_level_change_on_adding_sheet_eV": 0.225, "rigid_work_of_separation_J_per_m2": 0.311, "spacing_between_outer_planes_A": 3.109}, "largest_force_eV_per_A": 0.011, "structure_from_learned_potential": {"cell_A": [[3.523, 0.0, 0.0], [0.0, 6.103, 0.0], [0.0, 0.0, 31.11]], "symbols": ["Pt", "S", "S", "Pt", "S", "S", "Te", "Te", "Mo", "Mo", "Te", "Te", "Te", "Te", "Mo", "Mo", "Te", "Te"], "positions_A": [[1.754, 3.411, 22.855], [1.754, 5.446, 24.11], [3.515, 4.427, 21.608], [3.516, 6.461, 22.857], [3.515, 8.498, 24.109], [5.277, 7.481, 21.616], [-0.004, 0.373, 18.563], [1.753, 3.446, 18.036], [1.757, 5.864, 16.59], [-0.003, 1.978, 16.393], [-0.004, 4.388, 14.976], [1.758, 1.363, 14.414], [1.762, 4.333, 11.162], [0.0, 1.252, 10.591], [0.0, 4.957, 9.182], [1.762, 2.762, 8.976], [1.762, 0.366, 7.548], [0.0, 3.378, 7.0]]}, "structure_after_dft": {"cell_A": [[3.523, 0.0, 0.0], [0.0, 6.103, 0.0], [0.0, 0.0, 31.11]], "symbols": ["Pt", "S", "S", "Pt", "S", "S", "Te", "Te", "Mo", "Mo", "Te", "Te", "Te", "Te", "Mo", "Mo", "Te", "Te"], "positions_A": [[1.756, 3.372, 22.791], [1.756, 5.405, 24.038], [3.518, 4.384, 21.54], [3.518, 6.422, 22.789], [3.518, 8.456, 24.039], [5.279, 7.443, 21.548], [-0.002, 0.385, 18.435], [1.759, 3.478, 17.881], [1.759, 5.892, 16.482], [-0.002, 1.992, 16.273], [-0.002, 4.409, 14.904], [1.76, 1.393, 14.311], [1.762, 4.333, 11.326], [0.0, 1.252, 10.726], [0.0, 4.957, 9.366], [1.762, 2.762, 9.146], [1.762, 0.366, 7.762], [0.0, 3.378, 7.189]]}}], "run_times": ["starting structure from the learned potential PET-MAD (18 atoms): 22 s on 16 vCPUs (AMD EPYC).", "r²SCAN+rVV10 relaxation in our DFT code (18 atoms): 145 s on 16 vCPUs (Intel Xeon).", "r²SCAN+rVV10 single point in our DFT code (18 atoms): 62 s on 16 vCPUs (AMD EPYC).", "r²SCAN+rVV10 single points on the whole and its two parts in our DFT code (18 atoms): 21 s on 16 vCPUs (AMD EPYC)."]}